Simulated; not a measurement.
{"formula": "Rb2BaCr2O8", "space_group": "R-3m", "property": "pair of antisites", "of": {"defect": "Ba and Rb on each other's sites", "charge": 0}, "method": {"name": "r²SCAN supercell, relaxed in a fixed cell", "program": "dft", "known_error": "It wasn't checked against measurement; in our tests larger cells changed it by up to 0.52 eV, and may change it by more where the two atoms aren't neighbours or leave their sites."}, "notes": ["Two nearby atoms of unlike elements, from among Ba, Cr and Rb, were exchanged in a supercell of 65 atoms that repeats every 10.0 Å, and all atoms were relaxed in the fixed cell.", "Only the neutral defect was calculated, though in a crystal with a gap a charged one may cost less.", "The remaining notes are on the crystal's structure and ground state.", "In a chromate or an alkali metal's vanadate, the gap in r²SCAN can be too wide, as four were by 15 to 23% in our tests."], "caution": "Some of these results are doubtful; see the notes after them.", "values": {"energy_to_exchange_two_nearby_atoms_eV": 0.27}, "structure": {"cell": {"a": 5.788, "c": 22.318}, "sites": [["Rb", "6c", 0, 0, 0.2007], ["Ba", "3a", 0, 0, 0], ["Cr", "6c", 0, 0, 0.4027], ["O", "6c", 0, 0, 0.3295], ["O", "18h", 0.1548, 0.8452, 0.5731]], "relaxed_in": "r²SCAN", "starting_structure": "a calculated one from the Materials Cloud three-dimensional crystals database, as copied in the data set Massive Atomic Diversity"}, "ground_state": {"method": "r²SCAN", "program": "dft", "energy_above_hull_meV_per_atom": 0, "magnetic_order": "none"}, "notes_on_the_results": {"notes": ["Those differ slightly, which adds to the error of any difference between the runs, and can by itself fail a check.", "The cheapest pair is Ba–Rb (4.46 Å), whose exchange takes 0.27 eV.", "The mean distance to the atoms that were nearest to each site goes from 2.75 to 2.86 Å with Rb on Ba's site (6 O) and from 3.00 to 2.88 Å with Ba on Rb's site (10 O, which end at 2.72 to 2.96 Å). The only distance that shortens by 0.4 Å or more, to under 3.6 Å, is Ba–O, from 3.34 to 2.92 Å.", "The crystal's gap in r²SCAN is 3.31 eV, and the swap leaves no level deep in it, and no free electrons or holes.", "A learned potential (PET-OMat) finds the crystal itself ready to distort, which may be its own error, so DFT started from the undistorted crystal. Other minima weren't looked for, and one may be lower. Also relaxed: Ba–Rb (4.48 Å), 0.04 eV higher; Cr–Rb (3.63 Å), 5.36 eV higher; Ba–Cr (3.68 Å), 8.46 eV higher."]}, "run_times": {"this_property": ["The learned potential PET-OMat, relaxations of a supercell with an antisite pair (65 atoms, 4 defect positions): 1.7 min on 16 vCPUs (AMD EPYC).", "r²SCAN relaxation in a fixed cell, 7 runs (65 atoms, 8 k-points): from 28 s (6 steps) to 8.6 min (spin-polarised, 25 steps) on 16 vCPUs (Intel Xeon), summing to 24 min.", "r²SCAN single point, 10 runs (65 atoms): from 32 s (18 k-points) to 94 s (8 k-points, spin-polarised) on 16 vCPUs, summing to 8.9 min.", "r²SCAN single point, 2 runs (13 atoms): 15 s (40 k-points) and 25 s (90 k-points) on 4 vCPUs (Intel Xeon).", "r²SCAN single point (65 atoms, 8 k-points, spin-polarised): 5.3 min on 16 vCPUs (Intel Xeon).", "Together these used 11 vCPU-hours.", "Its runs, timed or not, include those on the perfect crystal."]}}